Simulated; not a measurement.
{"film": "amorphous In–Ga oxide (In:Ga = 1:1)", "defect": "one added H", "method": "Plane-wave PAW DFT in VASP 6.6.1, with the potentials In_d, Ga_d_GW, Zn, O and H, at 450 eV, in a periodic amorphous cell of about 72 metal atoms, made self-consistent at the one k-point (¼, ¼, ¼). Each run begins with a rough one in PBEsol, which in a charged cell gives a BRMIX warning, as it starts from neutral atoms. Every run is a single point at a structure that r²SCAN relaxed in our DFT code, in a cell that a learned potential had quenched. A defect's structure is a minimum from a search about one site. It needn't be the lowest there, nor its charge the stable one. The cell has one defect for about 100 O, and a uniform background cancels any charge. Its O are matched to the perfect film's by the least movement, which also names any vacant site, and a distance from the defect is from the nearest of that site and its H. r²SCAN and LAK are meta-GGAs, and HSE06 is a screened hybrid. A shift is a core electron's binding energy, as XPS sees it, less its element's mean in the perfect cell. An initial-state shift has no hole, and is that of the depth of r²SCAN's 1s level, for the metals too. A shift with the hole comes from the cost in total energy of taking an electron from one atom's O 1s, In 3d, Ga 2p or Zn 2p shell and out of the cell, while the valence electrons relax, without spin, and the atoms and the other core electrons are held. That cost less the 1s level's depth is set against its mean over eight O, or two atoms of that metal, drawn at random from the perfect cell, and the difference is added to the initial-state shift. A defect's cell is aligned with the perfect one on the levels of the half of the atoms that lie furthest from the defect. The atoms described are any hydroxyl's O, the nearest metal to any H on metal and, where electrons are trapped, the nearby metal or pair of metals whose spheres gain most s electrons in r²SCAN. Beside an H, those must also match the metals that hold the electrons in our DFT code. If that leaves no O or no metal, the most changed one is added, which is that within 4 Å whose 1s level the defect moves most, up or down. In, Ga and Zn count as bonded to O within 2.65, 2.35 and 2.5 Å, and to H within 2.45, 2.2 and 2.25, and H to O within 1.3.", "film's_making": "The film is modelled by 8 cubic, periodic and stoichiometric cells of 180 atoms, with no surface and no hydrogen of their own. A learned potential cooled each from a melt, at 10 K/ps from 1,900 to 700 K, at no pressure. r²SCAN relaxed the cells to zero pressure, though a cube keeps a shear stress of about 1 GPa, and aged them: it put a vacancy (neutral, and +2) or a proton at each O, or a hydride beside each metal atom, relaxed, undid that and relaxed again, and kept any form that was over 0.04 eV lower with no O–O or metal–metal bond. A wider search can still find lower ones. A sputtered or ALD film isn't made so, and its structure may differ.", "known_errors": "An initial-state shift can have the wrong sign beside a defect: in our first 450 or so defects, r²SCAN's hole added 0.4 to 1.0 eV at a hydroxyl, and took 0.3 to 1.0 eV from a metal with trapped electrons, 0.2 ± 0.1 from a hydride's metal and 0.1 ± 0.2 from an O beside a vacancy. Beside a charged defect that was alone, with no free carriers, the shifts would be roughly 0.2 eV higher for each positive charge and lower for each negative one, which can be 100% of them, and that isn't added. The few drawn atoms leave the zero of the shifts with a hole unsure by about 0.04 eV, or 8% of a shift of 0.5 eV. In five defects' cells, a cutoff of 600 eV or four k-points moved r²SCAN's shifts by at most 0.01 eV, or 2% of their mean size. Between gases, such shifts were within about 5% of those of PySCF with all electrons, though each metal had only two or three gases. No larger cell was tried, and no second code has repeated a film.", "lab_check": "Against hydroxyls' measured O 1s shifts in eight crystalline hydroxides and oxyhydroxides, r²SCAN's were 14% (0.16 eV) off on average, mostly too small, which passes our bar of 25%. LAK's and HSE06's were 12% off. In amorphous InGaZnO₄, ZnGa₂O₄ and ZnAl₂O₄, seven separations of O 1s from a metal's line, less the same in that metal's own oxide, were 92% (0.23 eV) off in r²SCAN, which misses that bar, though the sources themselves scatter by 0.1 to 0.3 eV. The shifts of metal–metal bonds in GaSe and InSe had the right sign and were 33% too small, but are too few for a test. No shift at a vacancy or a hydride was checked.", "series": "XPS shifts: added H atoms in amorphous In–Ga oxide (In:Ga = 1:1)", "cell": {"name": "cell 6, site 122", "atoms_with_no_defect": "In36 Ga36 O108", "side_Å": 13.23, "film's_density_g/cm³": 6.02}, "charge": "−1", "hydrogen_is": "a hydroxyl", "atoms_within_4_Å_of_the_defect_or_described_below,_by_their_numbers_in_this_cell,_xyz_in_Å": "H 180: 0.00 0.00 0.00; O 101: -0.54 0.41 0.71; O 163: -1.01 -0.60 -1.78; In 2: -2.06 1.15 -0.66; Ga 39: -0.62 -1.25 2.22; In 3: 0.60 1.83 2.00; O 83: -0.83 -2.52 0.91; O 175: 2.04 0.58 -1.91; O 93: 1.23 -2.40 -1.21; O 122: 2.44 1.29 1.17; O 178: 0.93 -0.45 2.82; Ga 48: -0.63 -2.48 -1.82; Ga 46: 2.41 -1.20 -1.92; O 87: 0.15 3.29 0.47; O 170: -3.46 -0.91 0.34; In 30: 2.95 -0.79 1.91; Ga 51: 0.79 -3.53 0.39; O 162: -2.07 -0.42 3.04; O 88: 2.04 -2.70 1.54; O 116: -3.04 1.76 1.22; O 133: 3.69 -0.90 -0.55; In 31: -1.22 0.36 -3.64; In 0: 3.58 1.31 -0.58; O 115: -0.03 2.12 -3.29; Ga 37: -3.45 0.10 1.92; Ga 64: -3.90 1.05 -2.50", "about_this_form": ["Its H is bonded as at charge +1, and metals nearby trap the two further electrons. Except in Ga-rich films with no In, such forms nearly always lie over their site's form at +1 in HSE06, even with the Fermi level at the conduction edge."], "atoms": [{"line": "O 1s of atom 101", "is": "a hydroxyl's O", "neighbours_(and_how_many_O_each_metal_has)": "In at 2.18 Å (4 O), In at 2.24 Å (6 O), Ga at 2.24 Å (5 O); H at 0.976 Å", "from_the_defect_Å": 0.98, "in_the_perfect_film": "Ga at 1.91 Å (5 O), In at 2.04 Å (5 O), In at 2.13 Å (6 O)", "moved_from_there_Å": 0.16, "initial-state_shift_in_r²SCAN_eV": 0.81, "of_which_the_change_from_the_perfect_film_eV": 1.61, "shift_with_the_hole_eV": {"r²SCAN": 1.33, "LAK": 1.44, "HSE06": 1.32}}, {"line": "In 3d of atom 2", "is": "a metal with a share of the trapped electrons", "neighbours": "O at 2.18, 2.20, 2.27 and 2.33 Å; nearest metal Ga at 2.60 Å", "from_the_defect_Å": 2.45, "in_the_perfect_film": "O at 2.04, 2.08, 2.14, 2.20 and 2.24 Å; nearest metal In at 3.24 Å", "moved_from_there_Å": 0.78, "s_electrons_gained_in_r²SCAN": 0.11, "initial-state_shift_in_r²SCAN_eV": 0.36, "of_which_the_change_from_the_perfect_film_eV": 0.43, "shift_with_the_hole_eV": {"r²SCAN": -0.18, "LAK": -0.15, "HSE06": -0.23}}, {"line": "Ga 2p of atom 64", "is": "a metal with a share of the trapped electrons", "neighbours": "O at 1.86, 1.87 and 1.91 Å; nearest metal In at 2.60 Å", "from_the_defect_Å": 4.75, "in_the_perfect_film": "O at 1.83, 1.83, 1.87 and 1.88 Å; nearest metal In at 2.94 Å", "moved_from_there_Å": 0.15, "s_electrons_gained_in_r²SCAN": 0.1, "initial-state_shift_in_r²SCAN_eV": 0.15, "of_which_the_change_from_the_perfect_film_eV": -0.21, "shift_with_the_hole_eV": {"r²SCAN": -0.38, "LAK": -0.47, "HSE06": -0.4}}], "other_atoms_within_4_Å": {"columns": "the atom (and its neighbours), its distance from the defect in Å, its initial-state shift in r²SCAN, and the change in that from the perfect film, in eV", "rows": ["O 163 (In2Ga) 2.14 -0.81 -1.09", "Ga 39 (5 O) 2.62 -0.05 0.35", "In 3 (6 O) 2.78 -0.18 0.13", "O 83 (Ga3) 2.81 -0.42 0.07", "O 175 (InGa2) 2.86 -0.38 0.08", "O 93 (Ga3) 2.95 -0.36 -0.18", "O 122 (In3Ga) 3.00 -0.01 0.08", "O 178 (In2Ga2) 3.00 -0.26 0.13", "Ga 48 (5 O, was 4 O) 3.14 -0.36 -0.21", "Ga 46 (4 O) 3.30 -0.23 -0.16", "O 87 (In2Ga, was In3Ga) 3.33 -0.22 -0.48", "O 170 (InGa2) 3.60 -0.08 0.35", "In 30 (7 O, was 6 O) 3.60 -0.05 0.03", "Ga 51 (6 O) 3.64 -0.34 -0.07", "O 162 (InGa2) 3.71 0.13 0.29", "O 88 (InGa2) 3.72 -0.46 -0.02", "O 116 (InGa2) 3.72 0.33 0.09", "O 133 (In3Ga, was In2Ga) 3.84 0.21 0.00", "In 31 (5 O) 3.85 -0.35 -0.32", "In 0 (5 O) 3.86 0.23 0.03", "O 115 (In2Ga) 3.91 -0.08 -0.29", "Ga 37 (4 O) 3.94 0.33 0.25"]}, "initial-state_shifts_in_r²SCAN_of_the_cell's_107_O_other_than_a_hydroxyl's": {"mean_change_from_the_perfect_film_of_the_13_within_4_Å_eV": -0.07, "greatest_eV": {"here": 1.17, "at_the_same_sites_in_the_perfect_film": 1.15}, "number_over_+0.8_eV": {"here": 1, "at_the_same_sites_in_the_perfect_film": 1}}, "rough_addition_to_the_shifts_beside_the_defect_if_it_were_alone,_with_no_background_or_free_carriers,_as_a_point_charge_in_the_film's_calculated_static_permittivity_eV": -0.2, "mean_seconds_for_one_hole_on_16_vCPUs,_with_the_last_two_starting_from_r²SCAN's_orbitals": {"the start in PBEsol": 247, "r²SCAN": 398, "LAK": 524, "HSE06": 2555}, "run_times": ["r²SCAN ground state, with core levels and field gradients, in VASP, 2 runs (180 to 181 atoms): 664 to 713 s each on 16 vCPUs (AMD EPYC).", "single points with a core hole in r²SCAN, then LAK, then HSE06, in VASP, 3 runs (181 atoms): 3,003 to 4,362 s each on 16 vCPUs (AMD EPYC).", "LAK ground state, with core levels and field gradients, in VASP (181 atoms): 1,011 s on 16 vCPUs (Intel Xeon).", "HSE06 ground state, with core levels and field gradients, in VASP (181 atoms): 3,090 s on 16 vCPUs (AMD EPYC)."]}